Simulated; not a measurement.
{"material": "amorphous SiO₂/largely crystalline HfO₂ with an oxide layer of 50% La and 50% Nb, at 10.9×10¹⁴ cations/cm²", "family": "thinner and thicker dipole layers between amorphous silica and largely crystalline hafnia", "design": {"dopant": "La", "codopant": "Nb", "share": 50, "cations": 12}, "added_cations_1e14_per_cm2": {"La": 5.44, "Nb": 5.44}, "method": "Learned potentials made this structure. NEP89 quenched the two films, and PET-MAD relaxed them, and then, with every mass set to 25 u, melted the middle of the stack at 5000 K, held it at 3200 K for 4.5 ps, cooled it to 1400 K in 9 ps and then to 100 K, and relaxed it. r²SCAN at 500 eV (PAW, Γ point, dipole correction) then relaxed it for up to 12 steps, towards 0.12 eV/Å. Atoms tagged 0 stayed where the potentials put them, and those tagged 2 moved as one body. The undoped stacks' and crystalline oxides' values were calculated beforehand in the DFT code, with the same PAW files. A threshold shift is the vacuum step of a blank, which is the same stack with a layer of HfO₂, less this stack's. The blank's layer has as many cations as this one. What HSE06 adds to the blank is taken from a blank with eight. No cell was tested for whether bonds still join the silica to the hafnia.", "check_against_measurements": "At this dose the method failed its check. With La, Al and Y, mean shifts from the blank were 0.37 V off, where predicting no shift gives 0.29, though the three came out in the measured order. From the stack with no layer, which wasn't the check's zero, they were 0.20 V off. The measured values were interpolated or scaled from other doses, and the other elements and quantities are unchecked at this one. Measured with La alone, in other stacks: −55 mV for each 10¹⁴/cm² (Suarez-Segovia et al., IEEE Electron Device Letters), and −0.35 V from a cap of unknown dose (Sato et al., VLSI Symposium 2008). No measured shift was compared for Nb.", "limits": "There is no silicon channel, gate metal or fixed charge, and the layer was put at the interface by hand. The potentials have no explicit long-range electrostatics. PET-MAD's energies favour large dipoles more than r²SCAN's do, so it probably exaggerates differences between layers. The slab's free faces can set its gap. The melt's height is fixed by an assumed volume for each oxide, which the added thickness mostly repeats.", "note": "This is one small glass. Its step scatters from glass to glass by 0.6 to 1.2 V, depending on the layer, so only the mean of many is a prediction. A state's shares are as the DFT code divides it among the atoms, and another division would give other shares.", "zero_of_the_shifts": "The blank only adds HfO₂ to HfO₂, which should shift nothing, yet its vacuum step lies 0.41 ± 0.05 V from that of the stack with no layer, for an unknown cause. So the zero of these shifts is unsure by about that much, and those from the blank were mostly more negative than the measured ones.", "threshold_shift_of_all_cells_V": {"mean": -0.447, "standard_error": 0.075, "cells": 128, "mean_from_the_stack_with_no_layer": -0.037}, "r2SCAN": {"vacuum_step_hafnia_less_silica_eV": -0.111, "slab_gap_eV": 3.811, "highest_filled_state_shares": {"Si": 0.01, "O": 0.95, "Hf": 0.01, "La": 0.01, "Nb": 0.01}, "lowest_empty_state_shares": {"Si": 0.0, "O": 0.37, "Hf": 0.05, "La": 0.04, "Nb": 0.55}, "threshold_shift_V": -1.502, "largest_force_left_eV_per_angstrom": 0.083, "dopants": {"La": {"effective_coordination_number": 6.28, "oxygen_bond_angstrom": 2.459, "share_of_its_oxygens_on_Si": 0.31, "share_of_its_oxygens_on_Hf": 0.44}, "Nb": {"effective_coordination_number": 4.52, "oxygen_bond_angstrom": 1.909, "share_of_its_oxygens_on_Si": 0.15, "share_of_its_oxygens_on_Hf": 0.42}}, "Si_O_Si_bridges": 40, "oxygens_on_one_Si": 15, "O_O_bonds": 0}, "structure_from_the_learned_potentials": {"cell_angstrom": [10.5, 10.5, 31.0], "elements": "Si O Si O O Si Si O Si O O O O Si O Si O O O O Si O Si O O Si Si Si O O O O Si O O Si O O O Si O O O Si O Si O O O O O O O Si Si O O O O O O O Si Si Si O Si O O Si O O Hf Hf Hf Hf Hf O O O Hf Hf O Hf Hf O O O O O O Hf O O O O O O Hf Hf O Hf O O O O O O Hf O O O Hf O Hf O Hf Hf O O O O O Hf O Hf O O O O O Hf Hf O Hf Hf O O O O O O O O La Nb La La O O La O O O O O O Nb Nb O Nb O O O La O O O O O O La O O O Nb O Nb O O", "tags": "111100101001000000000101111000010101001010100010101100110001111111110011222122222111221121121212111112121112121222121121221212121221122121112122111111111111111111111111111111111111", "positions_angstrom": [[7.87, 5.165, 8.737], [4.529, 1.887, 12.376], [0.801, 0.851, 12.41], [0.836, 9.725, 12.164], [0.617, 8.298, 5.69], [5.634, 7.336, 8.371], [2.264, 8.731, 16.345], [6.863, 6.361, 8.821], [10.32, 8.566, 11.667], [8.092, 10.269, 7.767], [0.619, 5.64, 5.826], [5.005, 7.944, 9.729], [3.835, 1.949, 5.2], [0.667, 4.243, 6.656], [4.625, 6.351, 7.545], [8.202, 0.136, 6.172], [4.425, 3.103, 7.442], [7.179, 9.641, 5.36], [0.771, 4.534, 8.255], [8.822, 2.155, 8.401], [4.677, 1.736, 8.28], [7.946, 4.375, 10.112], [8.435, 2.931, 7.034], [4.086, 5.775, 14.361], [6.792, 5.144, 12.407], [8.176, 0.35, 16.692], [3.67, 1.27, 11.188], [1.352, 7.004, 6.286], [7.817, 1.752, 6.049], [5.42, 7.312, 5.199], [9.778, 3.491, 6.334], [0.107, 8.333, 9.979], [3.579, 0.453, 5.843], [7.476, 0.502, 13.033], [2.006, 3.444, 6.224], [3.814, 8.722, 10.51], [9.753, 10.49, 5.692], [1.272, 7.04, 7.92], [6.933, 4.681, 18.182], [5.799, 8.831, 5.765], [4.164, 10.199, 10.995], [2.869, 7.014, 5.738], [2.072, 1.38, 11.535], [7.788, 0.97, 8.815], [6.238, 1.427, 8.604], [0.658, 9.84, 6.188], [9.285, 6.007, 8.56], [2.009, 0.063, 5.634], [0.775, 5.656, 10.519], [0.725, 9.852, 7.797], [7.898, 0.631, 10.369], [8.787, 8.81, 11.907], [3.978, 0.544, 7.421], [3.627, 3.347, 6.046], [0.358, 5.642, 12.158], [2.639, 8.833, 9.368], [5.976, 8.555, 7.358], [4.214, 4.76, 5.447], [7.401, 4.099, 7.557], [0.309, 7.229, 12.424], [9.394, 4.932, 12.227], [3.905, 1.911, 9.698], [7.986, 4.316, 11.728], [0.308, 5.83, 9.022], [8.274, 1.241, 11.839], [5.927, 7.634, 18.237], [1.164, 8.682, 8.842], [7.764, 2.771, 12.081], [4.566, 9.791, 5.282], [4.319, 6.324, 5.942], [9.887, 1.346, 11.787], [3.502, 8.635, 17.374], [6.88, 4.39, 24.269], [9.467, 2.636, 25.368], [4.217, 9.639, 25.361], [7.965, 4.454, 20.19], [9.469, 9.636, 25.365], [8.32, 0.89, 25.793], [5.47, 6.137, 23.785], [2.749, 6.138, 23.98], [1.633, 4.39, 24.272], [5.228, 6.194, 21.725], [4.022, 9.803, 19.922], [0.146, 9.768, 21.656], [9.466, 6.135, 25.367], [5.511, 4.392, 25.744], [9.043, 9.338, 20.493], [1.413, 4.335, 22.144], [0.26, 7.891, 25.734], [0.936, 7.883, 22.024], [6.541, 9.682, 20.046], [1.633, 7.89, 24.264], [6.673, 4.413, 22.096], [8.319, 4.39, 25.796], [9.582, 2.079, 19.884], [0.26, 4.385, 25.742], [2.131, 3.927, 18.248], [1.473, 2.648, 20.214], [0.111, 5.985, 21.653], [0.348, 1.062, 15.897], [1.437, 0.916, 22.133], [6.882, 7.884, 24.266], [10.144, 5.857, 16.307], [2.746, 2.641, 23.984], [4.115, 4.459, 21.909], [6.914, 10.185, 15.881], [6.557, 6.061, 20.152], [0.222, 2.632, 23.786], [0.02, 2.503, 21.697], [8.001, 6.135, 23.974], [4.15, 0.965, 21.805], [5.467, 2.647, 23.785], [6.883, 0.889, 24.266], [2.746, 9.64, 23.973], [7.694, 7.914, 19.902], [5.509, 0.891, 25.733], [2.822, 0.936, 20.276], [5.231, 9.612, 21.635], [8.32, 7.882, 25.793], [1.321, 4.972, 13.222], [7.996, 2.641, 23.979], [3.07, 7.893, 25.791], [6.648, 0.855, 22.063], [4.217, 2.641, 25.37], [1.383, 5.91, 20.122], [1.631, 0.889, 24.266], [7.738, 0.521, 18.244], [3.07, 0.888, 25.792], [4.371, 4.841, 17.183], [0.219, 9.64, 23.78], [5.51, 7.89, 25.737], [8.011, 0.795, 20.373], [2.712, 4.349, 20.423], [3.069, 4.392, 25.801], [4.218, 6.14, 25.37], [5.407, 2.693, 21.624], [5.469, 9.635, 23.778], [9.331, 0.872, 22.017], [4.072, 7.844, 21.642], [6.644, 7.907, 22.04], [0.226, 6.134, 23.787], [0.601, 1.239, 17.928], [0.26, 0.884, 25.74], [7.993, 9.636, 23.984], [2.533, 7.955, 19.62], [9.754, 7.654, 16.637], [7.47, 8.77, 13.781], [5.591, 1.464, 14.287], [8.69, 1.734, 15.979], [9.38, 4.189, 18.596], [1.887, 4.958, 15.415], [2.49, 7.693, 15.066], [6.953, 2.646, 20.233], [1.398, 9.929, 20.098], [0.281, 3.201, 16.404], [8.976, 6.482, 20.61], [5.703, 7.318, 13.279], [3.922, 7.816, 13.662], [5.474, 5.845, 18.336], [1.838, 10.191, 15.882], [0.398, 2.981, 18.409], [9.566, 9.991, 16.479], [6.355, 3.637, 14.726], [3.284, 1.183, 18.224], [8.382, 4.145, 16.344], [5.422, 1.947, 16.857], [9.211, 7.955, 14.94], [3.336, 7.89, 11.828], [3.047, 2.827, 15.745], [8.553, 7.723, 18.06], [4.512, 9.435, 14.185], [5.298, 10.112, 17.871], [4.121, 2.831, 19.96], [9.409, 4.21, 21.605], [1.059, 8.039, 17.256], [3.858, 2.789, 17.368], [4.075, 5.866, 19.717], [5.948, 5.366, 14.137], [0.768, 1.293, 13.949], [7.048, 6.11, 15.371]]}, "structure_after_r2SCAN": {"cell_angstrom": [10.5, 10.5, 31.0], "elements": "Si O Si O O Si Si O Si O O O O Si O Si O O O O Si O Si O O Si Si Si O O O O Si O O Si O O O Si O O O Si O Si O O O O O O O Si Si O O O O O O O Si Si Si O Si O O Si O O Hf Hf Hf Hf Hf O O O Hf Hf O Hf Hf O O O O O O Hf O O O O O O Hf Hf O Hf O O O O O O Hf O O O Hf O Hf O Hf Hf O O O O O Hf O Hf O O O O O Hf Hf O Hf Hf O O O O O O O O La Nb La La O O La O O O O O O Nb Nb O Nb O O O La O O O O O O La O O O Nb O Nb O O", "tags": "111100101001000000000101111000010101001010100010101100110001111111110011222122222111221121121212111112121112121222121121221212121221122121112122111111111111111111111111111111111111", "positions_angstrom": [[7.931, 5.218, 8.673], [4.531, 1.885, 12.344], [0.882, 0.756, 12.239], [0.921, 9.629, 12.049], [0.617, 8.298, 5.69], [5.634, 7.336, 8.371], [2.596, 8.723, 16.161], [6.863, 6.361, 8.821], [10.371, 8.478, 11.619], [8.092, 10.269, 7.767], [0.619, 5.64, 5.826], [5.023, 7.945, 9.715], [3.835, 1.949, 5.2], [0.667, 4.243, 6.656], [4.625, 6.351, 7.545], [8.202, 0.136, 6.172], [4.425, 3.103, 7.442], [7.179, 9.641, 5.36], [0.771, 4.534, 8.255], [8.822, 2.155, 8.401], [4.677, 1.736, 8.28], [8.26, 4.451, 10.024], [8.435, 2.931, 7.034], [4.332, 5.763, 14.212], [7.007, 5.129, 12.234], [8.544, 0.326, 16.472], [3.722, 1.274, 11.128], [1.352, 7.004, 6.286], [7.817, 1.752, 6.049], [5.42, 7.312, 5.199], [9.778, 3.491, 6.334], [0.134, 8.226, 9.93], [3.579, 0.453, 5.843], [7.593, 0.475, 12.988], [2.006, 3.444, 6.224], [3.842, 8.755, 10.459], [9.753, 10.49, 5.692], [1.272, 7.04, 7.92], [7.389, 4.611, 17.876], [5.799, 8.831, 5.765], [4.264, 10.23, 10.875], [2.869, 7.014, 5.738], [2.112, 1.288, 11.339], [7.788, 0.97, 8.815], [6.238, 1.427, 8.604], [0.658, 9.84, 6.188], [9.312, 6.09, 8.381], [2.009, 0.063, 5.634], [0.776, 5.626, 10.459], [0.725, 9.852, 7.797], [7.902, 0.529, 10.329], [8.851, 8.787, 11.819], [3.978, 0.544, 7.421], [3.627, 3.347, 6.046], [0.5, 5.565, 12.112], [2.659, 8.854, 9.325], [5.976, 8.555, 7.358], [4.214, 4.76, 5.447], [7.401, 4.099, 7.557], [0.329, 7.142, 12.382], [9.6, 4.732, 12.286], [3.936, 1.982, 9.678], [8.198, 4.254, 11.628], [0.296, 5.856, 8.979], [8.355, 1.163, 11.756], [6.289, 7.59, 17.891], [1.181, 8.673, 8.827], [7.873, 2.711, 11.878], [4.566, 9.791, 5.282], [4.319, 6.324, 5.942], [9.963, 1.235, 11.635], [3.863, 8.602, 17.143], [7.371, 4.334, 23.958], [9.958, 2.581, 25.056], [4.708, 9.583, 25.049], [8.436, 4.391, 19.884], [9.96, 9.581, 25.054], [8.811, 0.834, 25.482], [5.962, 6.082, 23.473], [3.24, 6.083, 23.669], [2.124, 4.334, 23.96], [5.709, 6.125, 21.418], [4.441, 9.741, 19.691], [0.607, 9.714, 21.354], [9.957, 6.08, 25.056], [6.002, 4.337, 25.433], [9.496, 9.29, 20.214], [1.896, 4.285, 21.84], [0.752, 7.836, 25.422], [1.42, 7.83, 21.692], [6.978, 9.613, 19.776], [2.124, 7.834, 23.953], [7.154, 4.379, 21.786], [8.81, 4.334, 25.484], [9.988, 2.112, 19.609], [0.751, 4.329, 25.43], [2.564, 3.884, 17.937], [1.927, 2.611, 19.917], [0.58, 5.93, 21.349], [0.7, 1.009, 15.7], [1.916, 0.867, 21.824], [7.373, 7.829, 23.954], [10.554, 5.855, 16.002], [3.237, 2.586, 23.672], [4.587, 4.394, 21.617], [7.261, 10.154, 15.711], [7.023, 6.006, 19.822], [0.713, 2.576, 23.474], [0.486, 2.469, 21.404], [8.492, 6.08, 23.662], [4.627, 0.947, 21.499], [5.959, 2.592, 23.473], [7.375, 0.834, 23.954], [3.237, 9.584, 23.661], [8.16, 7.864, 19.668], [6.0, 0.835, 25.421], [3.246, 0.874, 20.003], [5.683, 9.557, 21.352], [8.811, 7.827, 25.482], [1.595, 4.948, 13.066], [8.487, 2.586, 23.668], [3.561, 7.838, 25.48], [7.126, 0.795, 21.772], [4.708, 2.585, 25.059], [1.827, 5.837, 19.804], [2.122, 0.834, 23.955], [8.153, 0.474, 18.028], [3.561, 0.832, 25.48], [4.821, 4.762, 16.923], [0.71, 9.585, 23.469], [6.002, 7.834, 25.425], [8.462, 0.75, 20.106], [3.181, 4.311, 20.124], [3.56, 4.337, 25.49], [4.71, 6.084, 25.058], [5.859, 2.653, 21.314], [5.96, 9.58, 23.466], [9.815, 0.827, 21.714], [4.558, 7.779, 21.372], [7.134, 7.836, 21.734], [0.717, 6.079, 23.476], [0.97, 1.192, 17.718], [0.751, 0.829, 25.428], [8.484, 9.581, 23.672], [2.97, 7.895, 19.367], [10.121, 7.648, 16.374], [7.589, 8.689, 13.726], [5.728, 1.456, 14.197], [9.052, 1.721, 15.797], [9.849, 4.202, 18.289], [2.249, 4.888, 15.253], [2.73, 7.638, 14.918], [7.392, 2.6, 19.946], [1.824, 9.894, 19.791], [0.689, 3.145, 16.136], [9.446, 6.435, 20.328], [5.88, 7.238, 13.011], [4.147, 7.77, 13.521], [5.933, 5.801, 18.034], [2.216, 10.182, 15.647], [0.819, 2.948, 18.151], [9.922, 9.953, 16.241], [6.644, 3.612, 14.506], [3.684, 1.106, 17.97], [8.802, 4.129, 16.049], [5.86, 1.897, 16.683], [9.486, 7.955, 14.719], [3.373, 7.931, 11.768], [3.543, 2.718, 15.5], [8.924, 7.646, 17.788], [4.809, 9.35, 14.099], [5.705, 10.036, 17.652], [4.578, 2.81, 19.618], [9.886, 4.173, 21.309], [1.388, 8.08, 17.089], [4.287, 2.728, 17.166], [4.54, 5.819, 19.436], [6.191, 5.333, 13.973], [0.939, 1.251, 13.746], [7.303, 6.136, 15.159]]}, "run_times": ["melt and quench of 2 cells with the learned potential PET-MAD, 64 runs (180 atoms): 2,250 to 5,180 s each on 4 vCPUs (AMD EPYC, Intel Xeon).", "r²SCAN relaxation, 128 runs (180 atoms): 137 to 967 s each on 16 vCPUs (AMD EPYC, Intel Xeon).", "HSE06 single point, 4 runs (180 atoms): 591 to 1,078 s each on 16 vCPUs (AMD EPYC, Intel Xeon)."]}